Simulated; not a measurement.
{"formula": "Mn2P2O7", "space_group": "C2/m", "property": "relaxed structure and ground state", "method": {"name": "revPBE", "program": "dft", "in_general": "The crystal is relaxed with density functional theory in a plane-wave PAW code, using revPBE, a GGA functional, with spin. DFT starts from a learned potential's guess (PET-MAD or PET-OMat) where that lies near the starting structure, and from the starting structure too where the guess goes far. A few collinear magnetic orders are tried wherever a moment survives, and the relaxation keeps the starting symmetry unless such an order lowers it. All this is at 0 K, for perfectly ordered crystals, without zero-point energy, spin–orbit coupling, a Hubbard U or long-range dispersion forces."}, "structure": {"cell": {"a": 6.798, "b": 8.718, "c": 4.645, "beta": 103.66}, "sites": [["Mn", "4g", 0, 0.3103, 0], ["P", "4i", 0.213, 0, 0.4069], ["O", "2c", 0, 0, 0.5], ["O", "4i", 0.3727, 0, 0.7055], ["O", "8j", 0.2207, 0.147, 0.2246]], "relaxed_in": "revPBE", "starting_structure": "a calculated one from the Materials Project", "before_relaxation": {"space_group": "C2/m", "cell": {"a": 6.617, "b": 8.546, "c": 4.537, "beta": 102.53}, "sites": [["Mn", "4g", 0, 0.3089, 0], ["P", "4i", 0.2167, 0, 0.4089], ["O", "2c", 0, 0, 0.5], ["O", "4i", 0.3733, 0, 0.7079], ["O", "8j", 0.2259, 0.1477, 0.2252]]}}, "values": {"volume_Å3_per_atom": 12.16, "density_g_per_cm3": 3.52, "formation_energy_eV_per_atom": -1.847, "band_gap_eV": 2.77, "least_direct_gap_eV": 2.77, "magnetic_order": "antiferromagnetic", "net_spin_moment_μB_per_formula_unit": 0.0, "largest_atomic_spin_moment_μB": 4.19}, "notes_on_the_results": {"notes": ["Relaxed Mn₂P₂O₇: space group C2/m, 11 atoms in the primitive cell, 12.16 Å³ per atom, 3.52 g/cm³", "Neighbours: Mn has 6 O (2 at 2.15, 2 at 2.19 and 2 at 2.40 Å). P has 4 O (2 at 1.54, 1 at 1.55 and 1 at 1.61 Å). O1 has 2 P at 1.61 Å (180° apart). O2 has 1 P at 1.55 Å and 2 Mn at 2.19 Å. O3 has 1 P at 1.54 Å and 2 Mn at 2.15 and 2.40 Å. The shortest Mn–Mn distance is 3.31 Å.", "Formation energy: −1.847 eV per atom, from α-Mn (space group I-43m, taken as ferrimagnetic, unlike the real metal), black P (space group Cmce; measured enthalpies start from red P or else from white P, which lies higher) and O₂ molecules.", "Magnetism: antiferromagnetic, with no net moment. Spins are opposed in all of the Mn–Mn pairs at 3.31 Å and in all at 3.56 Å. The moments within atomic spheres, whose radii are about 0.4 of each atom's shortest bond and so grow with it, are Mn ±4.19 μB.", "This is the lowest state found from 12 collinear starts. On the structure relaxed from parallel spins, rougher runs with fewer k-points give the states these energies in meV per Mn, by the share of Mn–Mn pairs that are opposed: this order (all at 3.33 Å, all at 3.56 Å and all at 4.64 Å), −11.5; all at 3.33 Å, none at 3.56 Å and none at 4.64 Å, −9.8; all at 3.33 Å, all at 3.56 Å and none at 4.64 Å, −9.4; all at 3.33 Å, half at 3.56 Å and none at 4.64 Å, −7.4; parallel, 0. With each relaxed and with the full k-points, this state lies 11.8 meV per Mn below parallel spins. The list leaves out further states, from −7.1 up.", "Band gap (revPBE): 2.77 eV, direct. That is in the zone of the magnetic cell, which is twice as large as the crystal's primitive cell and folds its bands."]}, "run_times": {"this_calculation": ["revPBE single point, 15 runs (spin-polarised): from 6 s (11 atoms, 48 k-points, light settings) to 19 s (11 atoms, 288 k-points) on 4 vCPUs (Intel Xeon), summing to 2.4 min.", "revPBE single point (22 atoms, 144 k-points, spin-polarised): 6 s on 16 vCPUs (AMD EPYC).", "revPBE relaxation (11 atoms, 80 k-points, spin-polarised, 7 steps): 16 s on 4 vCPUs (Intel Xeon).", "revPBE relaxation (22 atoms, 144 k-points, spin-polarised, 5 steps): 19 s on 16 vCPUs (Intel Xeon).", "revPBE single point with band energies, 2 runs (22 atoms, 144 k-points, spin-polarised): 7 s (bands at 5 k-points) and 12 s (bands at 74 k-points) on 16 vCPUs (AMD EPYC).", "Together these used 22 vCPU-minutes."]}}